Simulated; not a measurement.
{"formula": "LiSr4Si4N8F", "space_group": "P4nc", "property": "Bader charges", "method": {"name": "r²SCAN, with Bader's analysis of the density", "program": "our DFT code", "known_error": "In our tests on over 100 crystals, our DFT code's and VASP's mean charges of an element differed by 0.01 e in the median, and by about 0.3 e at most, in perchlorates, where our DFT code's match a calculation with all the electrons."}, "notes": ["A Bader charge is not an oxidation state: in a salt it's usually smaller, and in an alloy it also counts how the atoms share the space.", "Our own script averages the atoms' charges, and gives any maximum of the density on a bond between two like atoms of a non-metal or metalloid to those atoms.", "The remaining notes are on the crystal's structure and ground state.", "The gap in r²SCAN is typically 20 to 30% too narrow, by our tests."], "structure": {"cell": {"a": 9.319, "c": 5.5}, "sites": [["Li", "2a", 0, 0, -0.0009], ["Sr", "8c", 0.0561, 0.2667, 0.4102], ["Si", "8c", 0.1196, 0.7702, 0.9077], ["N", "8c", 0.0644, 0.2085, 0.9142], ["N", "8c", 0.1729, 0.675, 0.6568], ["F", "2a", 0, 0, 0.371]], "relaxed_in": "r²SCAN", "starting_structure": "a calculated one from the Materials Cloud three-dimensional crystals database, as copied in the data set Massive Atomic Diversity"}, "values": {"mean_charges_e": {"Li": 0.87, "Sr": 1.53, "Si": 3.19, "N": -2.36, "F": -0.88}, "mean_basin_volumes_Å3": {"Li": 2.7, "Sr": 17.3, "Si": 3.1, "N": 17.5, "F": 14.2}}, "ground_state": {"method": "r²SCAN", "program": "our DFT code", "energy_above_hull_meV_per_atom": 0, "magnetic_order": "none"}, "run_times": {"this_property": ["Our DFT code, r²SCAN single point with Bader charges (36 atoms, 80 k-points): 28 s on 16 vCPUs (AMD EPYC)."]}}